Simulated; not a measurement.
{"formula": "Cs3U2NpSe9", "space_group": "P-3m1", "property": "plasma frequency and Fermi velocity", "method": {"name": "r²SCAN+rVV10", "program": "The DFT code and BoltzTraP2 26.3.1", "known_error": "In our tests on 28 metals, its plasma frequencies missed the measured ones by 13% in the median and were mostly too high, most of all in the magnets Fe and FeSn, at 1.7 and 2.6 times the measured."}, "notes": ["BoltzTraP2 interpolated the bands from 131 irreducible k-points. The sums over the Fermi surface are at 300 K, without spin–orbit coupling. The plasma frequency is Drude's, unscreened. All electrons are taken to have one mean free path λ, which isn't calculated. Correlations that make electrons heavier are left out.", "In reality an actinide's 5f bands are much changed by spin–orbit coupling and by correlation, which are left out, so these figures are only a rough guide wherever those bands reach the Fermi level.", "These are the figures of the magnetic order that is given, and can change much with that order.", "The remaining notes are on the crystal's structure and ground state.", "A partly filled 5f shell has several states in r²SCAN, and a calculation can end in one that is up to 0.1 eV per atom above the lowest, with another gap and another ranking of the magnetic orders.", "The ground state's moments on uranium and neptunium are the spins alone, without the orbital moments that spin–orbit coupling brings. The real moments on uranium and neptunium, and their order, may be quite different, or they may vanish.", "r²SCAN puts the filled 5f levels of uranium and neptunium too high and the empty ones too low, which can close a gap, and then makes its magnetic order unreliable.", "r²SCAN+rVV10 can give a metal moments that are too large, or that the real one lacks, and can choose the wrong order."], "caution": "The crystal's structure or ground state is in some doubt; see the notes after the results.", "structure": {"cell": {"a": 7.739, "c": 9.485}, "sites": [["Cs", "1a", 0, 0, 0], ["Cs", "2d", "1/3", "2/3", 0.3341], ["U", "2d", "1/3", "2/3", 0.8328], ["Np", "1b", 0, 0, 0.5], ["Se", "3e", 0.5, 0, 0], ["Se", "6i", 0.1681, 0.8319, 0.6694]], "relaxed_in": "r²SCAN+rVV10", "starting_structure": "a calculated one from the Alexandria database"}, "values": {"plasma_frequency_eV": 1.19, "rms_fermi_velocity_1e5_m_per_s": 2.31, "resistivity_times_mean_free_path_1e-16_ohm_m2": 85.6, "lowest_plasma_frequency_eV": 1.0, "highest_plasma_frequency_eV": 1.28, "resistivity_times_mean_free_path_along_best_axis_1e-16_ohm_m2": 75.5, "resistivity_times_mean_free_path_along_worst_axis_1e-16_ohm_m2": 117, "spin_polarisation_of_current_percent": 56}, "ground_state": {"method": "r²SCAN+rVV10", "program": "dft", "energy_above_hull_meV_per_atom": 29, "magnetic_order": "ferromagnetic", "kind_of_order_is_decided_in_this_method": false}, "notes_on_the_results": {"notes": ["The plasma frequency is 1.28 eV in the ab plane and 1.00 along c, with a root mean square of 1.19.", "The resistivity times λ is 75.5 × 10⁻¹⁶ Ω m² in the ab plane and 117 along c, with a harmonic mean of 85.6.", "The mean plasma frequency is 1.05 eV for the majority spin and 0.56 eV for the minority spin, which add in squares. In these sums the two spins have 0.23 and 0.11 states per eV and atom, with root-mean-square velocities of 2.49 and 1.89 × 10⁵ m/s. With one relaxation time, the current's spin polarisation is 56%, in favour of the majority spin.", "The remaining notes are on the crystal's structure and ground state.", "The magnetic order is undecided, since the lowest states are too close to rank with confidence.", "Spin–orbit coupling takes the ground state's density of states at the Fermi level from 0.33 to 0.42 per eV per atom."]}, "run_times": {"this_property": ["r²SCAN+rVV10 single point with band energies, 8 runs (15 atoms, 288 k-points, spin-polarised): from 2.6 min (bands at 24 k-points) to 11 min (bands at 60 k-points) on 16 vCPUs, summing to 49 min.", "BoltzTraP2, band interpolation and Boltzmann transport, 3 runs (15 atoms): from 2 s (11 bands, 60 irreducible k-points) to 3 s (13 bands, 131 irreducible k-points) on 4 vCPUs (AMD EPYC), summing to 8 s.", "Together these used 13 vCPU-hours."]}}